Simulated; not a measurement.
{"formula": "SrTiO3", "space_group": "Pm-3m", "property": "orbital make-up of the electronic states", "method": {"name": "r²SCAN, with Löwdin's projections of the states", "program": "our DFT code", "known_error": "In our tests on 61 crystals, our DFT code and VASP agreed within 0.05 eV on a centre and 1 point on a share nine times in ten, but another choice of orbitals often changes a share by 10 to 60% of itself, and typically moves a centre by 0.1 eV, or by 0.3 for an early metal's d and 0.7 for a metal's p."}, "notes": ["Our DFT code projects the states on free atoms' orbitals, made orthogonal by Löwdin's method, and our own script averages over energy, so counts and shares are approximate.", "A shell's centre is the mean energy of the middle 80% of its filled states, over all its element's atoms, and its marks are the means around their 10% and 90% points. Its count includes its share of the bonds, so a formally empty shell has one too.", "What a shell has below the lowest energy that is counted, as in the 2s bands of N, O and F, is left out, so its count can be short.", "Energies are from the valence-band top, and states are counted down to −12 eV. A shell may have gaps between its marks, so its centre is a mean and needn't be a level. Weight in a distant band can pull a mark far out, and the centre too.", "The shares of the highest filled and the lowest empty state are means over any states that are degenerate with them. Those within 0.3 eV can differ, since a flatter band nearby can outweigh that state.", "The rest of the states lies in shells that aren't named, such as most elements' outer s, or in no orbital, as between the atoms. Most metals' empty p shells aren't projected on, so their neighbours' counts and shares take in part of that weight.", "The empty d shell of Sr is projected on for the shares, and not for the counts.", "The d shell of Sr is wide enough to take in part of the neighbours' states, so its weight in the filled states can be too high.", "The remaining notes are on the crystal's structure and ground state.", "The gap in r²SCAN is typically 20 to 30% too narrow, by our tests."], "structure": {"cell": {"a": 3.907}, "sites": [["Sr", "1a", 0, 0, 0], ["Ti", "1b", 0.5, 0.5, 0.5], ["O", "3c", 0, 0.5, 0.5]], "relaxed_in": "r²SCAN", "starting_structure": "a measured one from the Crystallography Open Database"}, "values": {"filled_shells": {"Ti 3d": {"electrons_per_atom": 2.0, "centre_eV": -3.4, "lower_mark_eV": -4.3, "upper_mark_eV": -1.8}, "O 2p": {"electrons_per_atom": 5.1, "centre_eV": -2.3, "lower_mark_eV": -4.1, "upper_mark_eV": -0.6}}, "shares_within_0.3_eV_of_the_valence_band_top_percent": {"O 2p": 98, "Sr 4d": 2, "the rest": 1}, "shares_within_0.3_eV_of_the_conduction_band_bottom_percent": {"Ti 3d": 94, "O 2p": 3, "Sr 4d": 2}, "shares_of_the_highest_filled_state_percent": {"O 2p": 99, "the rest": 1}, "shares_of_the_lowest_empty_state_percent": {"Ti 3d": 96, "Sr 4d": 4}}, "ground_state": {"method": "r²SCAN", "program": "our DFT code", "energy_above_hull_meV_per_atom": 0, "magnetic_order": "none"}, "run_times": {"this_property": ["Our DFT code, r²SCAN single point with density of states, 2 runs (5 atoms, 7×7×7 k-mesh, 14×14×14 k-mesh for the density of states): 3 to 7 s each on 4 vCPUs.", "Of these, the runs added for the analysis of the shells used 28 vCPU-seconds.", "Of these, the runs added for the analysis of the band edges used 12 vCPU-seconds."]}}